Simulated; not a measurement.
{"formula": "SrAl2O4", "space_group": "P6_3", "property": "phonon spectrum", "method": {"name": "harmonic phonons by finite displacements in r²SCAN", "program": "The DFT code for the forces and phonopy 4.13 for the interpolation, with our own scripts for the force constants and sums", "known_error": "In our tests of r²SCAN on insulators without moments, the highest optical frequency at Γ, without any longitudinal shift, was typically 1.3% from the measured one (91 crystals) and the entropy at 298 K 1.2% (62), with nine in ten within about 6 and 4%, but one soft polar mode was 30% too low."}, "notes": ["The force constants are from frozen waves at 4 distinct wavevectors, on a superlattice that is at least 16 Å across.", "The LO–TO splitting is from Born charges and ε∞ found by perturbation theory with r²SCAN.", "The optical frequencies at Γ are without the shift of the longitudinal modes.", "The sums over the modes are given whether or not the crystal survives to each temperature, and leave out anharmonicity and thermal expansion.", "An instability between the calculated wavevectors could be missed, as could a weak one to a uniform strain.", "The Debye temperature is that of a Debye spectrum with the same mean frequency, and can lie far from the usual one, which rests on the sound waves.", "The dispersion's lines are in the reciprocal axes of the conventional cell, and run from Γ up to the wave that doubles the primitive cell. A point with * is interpolated, which is least sure for the lowest branches, and can make a real mode imaginary. At ζ = 0 the longitudinal modes have their shift for that direction. Only the lowest and the highest modes are listed, and … stands for the rest.", "The remaining notes are on the crystal's structure and ground state.", "A real form can lie above another if it is made at high pressure or temperature. DFT can also misrank two forms, as r²SCAN puts rutile above anatase, and hcp Co above bcc.", "The gap in r²SCAN is typically 20 to 30% too narrow, by our tests."], "caution": "The crystal's structure or ground state is in some doubt; see the notes after the results.", "values": {"has_imaginary_modes": false, "highest_frequency_cm-1": 934, "optical_frequencies_at_gamma_cm-1": [46, 56, 56, 76, 76, 80, 92, 94, 94, 95, 95, 100, 100, 104, 104, 107, 123, 123, 125, 125, 132, 147, 147, 151, 154, 173, 189, 189, 198, 200, 200, 205, 214, 215, 215, 218, 234, 234, 249, 253, 253, 255, 255, 272, 282, 288, 288, 295, 295, 300, 300, 303, 303, 346, 349, 353, 353, 371, 376, 376, 385, 389, 396, 396, 412, 412, 418, 418, 420, 434, 436, 436, 439, 439, 442, 471, 501, 509, 509, 512, 512, 562, 562, 587, 587, 604, 606, 627, 627, 636, 636, 656, 656, 672, 672, 697, 701, 741, 760, 784, 808, 809, 809, 809, 812, 812, 818, 820, 820, 820, 824, 824, 843, 863, 865, 865, 867, 867, 891, 891, 893, 893, 912], "highest_longitudinal_frequency_at_gamma_cm-1": 934, "frequencies_at_zone_boundary_cm-1": {"A": [45, 45, 51, 51, 74, 74, 77, 77, 80, 80, 96, 96, 98, 98, 104, 104, 109, 109, 113, 113, 129, 129, 132, 132, 144, 144, 150, 150, 190, 190, 194, 194, 204, 204, 205, 205, 214, 214, 217, 217, 222, 222, 247, 247, 249, 249, 272, 272, 289, 289, 312, 312, 324, 324, 324, 324, 327, 327, 348, 348, 373, 373, 379, 379, 392, 392, 407, 407, 419, 419, 422, 422, 435, 435, 439, 439, 447, 447, 500, 500, 507, 507, 518, 518, 570, 570, 580, 580, 602, 602, 624, 624, 631, 631, 662, 662, 663, 663, 712, 712, 742, 742, 808, 808, 810, 810, 811, 811, 816, 816, 822, 822, 824, 824, 832, 832, 859, 859, 867, 867, 892, 892, 899, 899, 924, 924], "M": [51, 57, 67, 68, 69, 73, 80, 84, 87, 89, 91, 92, 97, 101, 109, 112, 113, 115, 116, 122, 129, 133, 133, 134, 141, 148, 148, 156, 166, 166, 185, 191, 195, 195, 211, 213, 222, 225, 229, 238, 240, 242, 248, 249, 259, 263, 271, 271, 277, 284, 284, 291, 304, 319, 325, 332, 343, 347, 348, 358, 360, 364, 375, 377, 393, 396, 397, 402, 408, 416, 418, 422, 427, 429, 432, 439, 442, 455, 481, 485, 498, 522, 524, 532, 551, 557, 572, 609, 612, 616, 622, 628, 643, 655, 657, 661, 678, 692, 699, 714, 720, 726, 799, 800, 808, 809, 811, 812, 813, 818, 819, 821, 823, 825, 846, 847, 865, 871, 874, 875, 883, 896, 900, 905, 908, 909], "L": [63, 63, 65, 65, 75, 75, 83, 83, 91, 91, 94, 94, 100, 100, 108, 108, 119, 119, 124, 124, 130, 130, 139, 139, 144, 144, 150, 150, 158, 158, 179, 179, 190, 190, 206, 206, 212, 212, 224, 224, 247, 247, 250, 250, 254, 254, 272, 272, 288, 288, 305, 305, 318, 318, 333, 333, 342, 342, 359, 359, 365, 365, 372, 372, 382, 382, 393, 393, 406, 406, 419, 419, 431, 431, 441, 441, 452, 452, 500, 500, 508, 508, 516, 516, 576, 576, 584, 584, 595, 595, 637, 637, 649, 649, 655, 655, 687, 687, 703, 703, 716, 716, 806, 806, 808, 808, 811, 811, 814, 814, 820, 820, 824, 824, 847, 847, 854, 854, 866, 866, 897, 897, 909, 909, 914, 914]}, "dispersion_cm-1": {"(ζ, 0, 0)": {"ζ = 0": [0, 0, 0, 46, 56, 56, 76, 80, 82, 92, 94, 95, 95, 95, 100, 104, 104, 107, 113, 123, "…", 890, 891, 893, 893, 912, 919], "ζ = 1/4*": [35, 38, 48, 59, 64, 73, 78, 81, 87, 88, 90, 94, 96, 101, 105, "…", 887, 897, 901, 911, 915], "ζ = 1/2": [51, 57, 67, 68, 69, 73, 80, 84, 87, 89, 91, 91, 97, 101, 109, "…", 896, 900, 905, 908, 909]}, "(ζ, ζ, 0)": {"ζ = 0": [0, 0, 0, 46, 56, 56, 76, 80, 82, 92, 94, 95, 95, 95, 100, 104, 104, 107, 113, 123, "…", 890, 891, 893, 893, 912, 919], "ζ = 1/3*": [58, 58, 68, 73, 74, 74, 77, 77, 82, 88, 88, 95, 99, 99, 113, 117, 117, 117, 125, 125, 128, 132, 132, "…", 874, 874, 890, 897, 897, 906, 907, 907], "ζ = 1/2": [51, 57, 67, 68, 69, 73, 80, 84, 87, 89, 91, 91, 97, 101, 109, "…", 896, 900, 905, 908, 909]}, "(0, 0, ζ)": {"ζ = 0": [0, 0, 0, 46, 56, 56, 76, 76, 84, 92, 94, 94, 95, 95, 100, 100, 104, 104, 121, 123, 123, 125, 125, 132, 147, 147, "…", 867, 867, 891, 891, 893, 893, 912, 934], "ζ = 1/4*": [32, 37, 45, 57, 58, 60, 68, 78, 78, 89, 90, 92, 96, 99, 101, "…", 891, 895, 897, 916, 931], "ζ = 1/2": [45, 45, 51, 51, 74, 74, 77, 77, 80, 80, 96, 96, 98, 98, 104, 104, 109, 109, 113, 113, 129, 129, 132, 132, 144, 144, 150, 150, 190, 190, "…", 859, 859, 867, 867, 892, 892, 899, 899, 924, 924]}}, "density_of_states": {"bin_width_cm-1": 50, "percent_of_modes": [1, 10, 11, 6, 8, 6, 6, 7, 7, 3, 3, 3, 4, 4, 3, 0, 10, 5, 3]}, "mean_frequency_cm-1": 425, "mean_frequency_by_element_cm-1": {"Sr": 123, "Al": 491, "O": 467}, "debye_temperature_of_the_mean_frequency_K": 815, "widest_gap_cm-1": 24, "branch_groups": [{"branches": 84, "range_cm-1": [0, 536], "kinetic_energy_percent": {"O": 55, "Al": 23, "Sr": 21}}, {"branches": 18, "range_cm-1": [546, 760], "kinetic_energy_percent": {"Al": 59, "O": 41}}, {"branches": 24, "range_cm-1": [784, 934], "kinetic_energy_percent": {"O": 75, "Al": 25}}], "zero_point_energy_meV_per_atom": 79.0, "vibrational_free_energy_meV_per_atom": {"50 K": 79, "100 K": 77, "200 K": 68, "298 K": 52, "600 K": -29, "1000 K": -190}, "vibrational_entropy_J_per_K_mol_atoms": {"50 K": 1.6, "100 K": 5.1, "200 K": 12.2, "298 K": 18.4, "600 K": 32.5, "1000 K": 44.3}, "isochoric_heat_capacity_J_per_K_mol_atoms": {"50 K": 3.2, "100 K": 7.4, "200 K": 13.5, "298 K": 17.4, "600 K": 22.3, "1000 K": 23.9}, "isochoric_specific_heat_at_298_K_J_per_g_K": 0.592, "mean_on_site_force_constant_N_per_m": {"Sr": 103, "Al": 475, "O": 272}, "rms_displacement_along_one_axis_at_298_K_Å": {"Sr": 0.097, "Al": 0.075, "O": 0.106}, "rms_displacement_along_one_axis_at_0_K_Å": {"Sr": 0.044, "Al": 0.044, "O": 0.061}, "rms_displacement_by_axis_at_298_K_Å": {"Sr": {"c": 0.098, "perpendicular to c": 0.096}, "Al": {"c": 0.08, "perpendicular to c": 0.073}, "O": {"c": 0.116, "perpendicular to c": 0.101}}}, "measured": ["Measured on SrAl2O4 (P21): heat capacity 119.03 J/(mol K) (298 K).", "Measured on SrAl2O4 (SOL-A): heat capacity 28.449 cal/(mol K) (298 K).", "Measured on SrAl2O4 (P21): heat capacity 17.004 J/(K·mol of atoms) (298 K).", "Measured on SrAl2O4 (P21): standard entropy 108.8 J/(mol K) (298 K)."], "structure": {"cell": {"a": 8.905, "c": 8.401}, "sites": [["Sr", "2a", 0, 0, 0], ["Sr", "2b", "1/3", "2/3", 0.0163], ["Sr", "2b", "1/3", "2/3", 0.478], ["Al", "6c", 0.016, 0.3391, 0.3122], ["Al", "6c", 0.0201, 0.3364, 0.7045], ["O", "6c", 0.0935, 0.5514, 0.2397], ["O", "6c", 0.0948, 0.3677, 0.5079], ["O", "6c", 0.1113, 0.231, 0.2202], ["O", "6c", 0.2081, 0.418, 0.8214]], "relaxed_in": "r²SCAN", "starting_structure": "a calculated one from the Materials Project"}, "ground_state": {"method": "r²SCAN", "program": "dft", "energy_above_hull_meV_per_atom": 7, "magnetic_order": "none"}, "notes_on_the_results": {"notes": ["The zone's boundary is listed only where a wave doubles the cell. The softest mode there has 53% of its kinetic energy on O, 32% on Sr and 16% on Al. O moves furthest.", "The remaining notes are on the crystal's structure and ground state.", "The crystal lies 7 meV per atom above another structure of this formula, a measured one (COD 2002284) in space group P2_1."]}, "run_times": {"this_property": ["r²SCAN single point, 190 runs: from 19 s (42 atoms, 48 k-points) to 2.1 min (84 atoms, 24 k-points) on 16 vCPUs, summing to 2.6 h.", "r²SCAN DFPT permittivity and Born charges with their ground state (42 atoms, 3×3×3 k-mesh, further k-points of its own for the field's response): 41 s on 16 vCPUs (AMD EPYC).", "phonopy, phonon spectrum and thermal properties from given force constants (42 atoms): 28 s on 4 vCPUs (Intel Xeon).", "phonopy, phonon density of states from given force constants (42 atoms): 5 s on 4 vCPUs (Intel Xeon).", "phonopy, phonon dispersion from given force constants (42 atoms): 3 s on 4 vCPUs (Intel Xeon).", "Together these used 42 vCPU-hours."]}}